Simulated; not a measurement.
{"formula": "ScRu2Sn2", "space_group": "Pmmn", "property": "Bader charges", "method": {"name": "r²SCAN, with Bader's analysis of the density", "program": "our DFT code", "known_error": "In our tests on over 100 crystals, our DFT code's and VASP's mean charges of an element differed by 0.01 e in the median, and by about 0.3 e at most, in perchlorates, where our DFT code's match a calculation with all the electrons."}, "notes": ["Sites are numbered by element in the order of the structure's list, and are given only where an element's atoms differ by 0.05 e or more.", "A Bader charge is not an oxidation state: in a salt it's usually smaller, and in an alloy it also counts how the atoms share the space.", "Our own script averages the atoms' charges, and gives any maximum of the density on a bond between two like atoms of a non-metal or metalloid to those atoms.", "Electrons between the atoms, as in an electride, count as an atom's unless the density has a maximum there.", "The values leave out spin–orbit coupling."], "values": {"mean_charges_e": {"Sc": 1.54, "Ru": -1.04, "Sn": 0.27}, "charges_of_unlike_sites_e": {"Sn1": 0.39, "Sn2": 0.16}, "mean_basin_volumes_Å3": {"Sc": 10.8, "Ru": 21.3, "Sn": 21.1}}, "structure": {"origin_choice": 2, "cell": {"a": 4.41, "b": 4.503, "c": 9.633}, "sites": [["Sc", "2a", 0.25, 0.25, 0.1709], ["Ru", "2b", 0.25, 0.75, 0.0031], ["Ru", "2b", 0.25, 0.75, 0.3409], ["Sn", "2a", 0.25, 0.25, 0.4973], ["Sn", "2a", 0.25, 0.25, 0.8363]], "relaxed_in": "r²SCAN", "starting_structure": "a calculated one from the Alexandria database"}, "ground_state": {"method": "r²SCAN", "program": "our DFT code", "energy_above_hull_meV_per_atom": 90, "magnetic_order": "none"}, "run_times": {"this_property": ["Our DFT code, r²SCAN single point with Bader charges (10 atoms, 486 k-points): 47 s on 4 vCPUs (AMD EPYC)."]}}